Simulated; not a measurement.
{"reaction": "W(CO)5(PH3) → W(CO)4(PH3) + CO", "what": "Loss of CO from pentacarbonyl(phosphine)tungsten as a neutral molecule, in the gas", "ligands": {"CO": "carbonyl", "PH3": "phosphine"}, "about": "Each species is calculated as one uncharged molecule in vacuum, in its lowest form found, whatever its form in a real solid, liquid or vapour. Molecules are chosen to fill series, and some have never been made.", "series": ["Loss of CO from M(CO)5(PH3) as a neutral molecule, in the gas", "Loss of CO from W(CO)5Z (Z neutral) as a neutral molecule, in the gas"], "method": {"program": "The DFT code, in Gaussian basis sets, with all electrons and scalar relativity (X2C).", "structures": "Shapes, conformers and spins were searched with the learned potential OrbMol-v2. The lowest few of each spin were then relaxed in PBE0-D3(BJ), which also gave the harmonic vibrations. That used x2c-TZVPPall on C and H, and the energies' basis on other atoms.", "energies": "Single points on those structures, each with a search for lower electronic states, in x2c-TZVPPall (quadruple zeta from K on) with added diffuse functions, and with no counterpoise correction. Open shells are unrestricted, and so is a singlet where that lowers it. Each species has the spin that is lowest in ωB97M-V, which is the main method. ωB97M(2) is a double hybrid. Its second-order term can fail badly for a partly filled d shell, above all in the first row.", "CCSD(T)": "On restricted Hartree–Fock orbitals, in x2c-TZVPPall, plus MP2's change on going to x2c-QZVPPall with added diffuse functions. Hf to Hg instead have cc-pwCVTZ-PP and cc-pwCVQZ-PP, with core potentials. The valence is correlated, with any shells just under it, and the rest is frozen. It isn't extrapolated to a complete basis.", "thermal_terms": "An ideal gas at 1 bar, of rigid rotors with PBE0-D3(BJ)'s unscaled harmonic vibrations. The entropy of modes under about 100 cm⁻¹ is damped by Grimme's formula. Only one conformer counts, so entropies and free energies of floppy molecules are rough. All the methods share these terms, and the spin–orbit shift.", "charges_and_bond_orders": "Intrinsic charges and spin populations come from the DFT code's own form of intrinsic atomic orbitals, and bond orders are Wiberg–Mayer indices in similar orbitals.", "spin_orbit_coupling": "Its shift is that of self-consistent two-component PBE0, in a triple-zeta basis with spin–orbit core potentials on heavy atoms. A light degenerate radical has its first-order lowering instead, and a free F, Cl or Br atom has its hydride's shift plus that lowering (an atom's from the DFT code's built-in PBE atom)."}, "check_against_measurements": "On 25 measured binding enthalpies of neutral ligands (mostly CO on transition metals, and amines and ethers on group 13), ωB97M-V is off by a mean of 13 kJ/mol (12%), and misses the marks that were set beforehand. Its changes between like molecules are 52% off, and 23 of the 27 clear ones have the right sign. The other methods' mean errors are PBE0-D3(BJ) 14% (a miss), r²SCAN-D4 17% (a miss), ωB97M(2) 27% (a miss), CCSD(T) 9.9% on 18. CCSD(T)'s leaves out 2 cases with a free Cu atom or opposed spins, withheld by a rule made after this check showed that such values can be far off.", "check_of_the_search": "Of 139 random reactions that were searched again, with 2.5 times the effort and other random starts, 0 of 263 species and 2 of 32 saddles came out over 4 kJ/mol lower. The largest fall in a barrier was 41 kJ/mol (13%). The reaction enthalpies moved by a mean of 0.1 kJ/mol (0.04%). That leaves out 1 whose repeat hadn't ended.", "products_less_reactants": {"enthalpy_at_298_K_kJ_per_mol": {"ωB97M-V": 185.3, "PBE0-D3(BJ)": 202.2, "r²SCAN-D4": 203.3, "ωB97M(2)": 196.3, "CCSD(T)": 183.8}, "agreement": "The 5 values agree on its sign. They span 20 kJ/mol, or 11% of ωB97M-V's.", "its_parts_kJ_per_mol": {"ωB97M-V electronic energy": 193.1, "spin–orbit shift": -1.1, "PBE0-D3(BJ) zero-point energy": -8.7, "heating to 298 K": 2.0}, "PBE0-D3(BJ)_entropy_at_298_K_J_per_mol_K": 159, "ωB97M-V_Gibbs_energy_at_1_bar_kJ_per_mol": {"298 K": 138, "500 K": 104, "700 K": 70}, "D3(BJ)_dispersion's_part_of_PBE0's_value_kJ_per_mol": 11.1}, "the_broken_bond_in_PBE0-D3(BJ)": {"ligand": "CO", "distances_Å": {"W–C": 2.039}, "bond_order": 0.85, "relaxed_force_constant_N_per_m": 250, "ligand's_intrinsic_charge_e": -0.07, "ligand's_Bader_charge_e": -0.3, "electronic_energy_to_part_the_unrelaxed_fragments_kJ_per_mol": 227, "their_relaxation_afterwards_kJ_per_mol": {"the rest": -16, "the ligand": -2}}, "ceilings_on_the_rate": {"method": "A rough ceiling, as no path was searched: the equilibrium constant, times the rate at which the two products would rejoin if every collision of hard spheres 5 Å across did so, and at most kT/h. A barrier to rejoining, a change of spin or the need to line up makes the real rate lower, perhaps by powers of ten. It's the forward rate alone, in the high-pressure limit, so a small molecule at a reactor's pressure can be far slower, and a surface far faster. The rates aren't checked against measurements, and an error of 10 kJ/mol changes one 8-fold at 300 °C. The methods share their entropies, whose error can be tenfold too, and isn't in the spread.", "200 °C": {"log10_of_the_rate_per_s": {"ωB97M-V": -2.1, "PBE0-D3(BJ)": -4.0, "r²SCAN-D4": -4.1, "ωB97M(2)": -3.3, "CCSD(T)": -1.9}, "spread_across_methods_in_powers_of_ten": 2.2, "in_ωB97M-V": {"set_by": "the products' parting", "ΔH_kJ_per_mol": 184, "log10_of_the_prefactor_of_exp(−ΔH/RT)_per_s": 18.2}}, "300 °C": {"log10_of_the_rate_per_s": {"ωB97M-V": 1.5, "PBE0-D3(BJ)": -0.1, "r²SCAN-D4": -0.2, "ωB97M(2)": 0.5, "CCSD(T)": 1.6}, "spread_across_methods_in_powers_of_ten": 1.8, "in_ωB97M-V": {"set_by": "the products' parting", "ΔH_kJ_per_mol": 183, "log10_of_the_prefactor_of_exp(−ΔH/RT)_per_s": 18.2}}, "400 °C": {"log10_of_the_rate_per_s": {"ωB97M-V": 4.0, "PBE0-D3(BJ)": 2.7, "r²SCAN-D4": 2.6, "ωB97M(2)": 3.1, "CCSD(T)": 4.1}, "spread_across_methods_in_powers_of_ten": 1.5, "in_ωB97M-V": {"set_by": "the products' parting", "ΔH_kJ_per_mol": 182, "log10_of_the_prefactor_of_exp(−ΔH/RT)_per_s": 18.1}}}, "species": [{"species": "W(CO)5(PH3)", "name": "pentacarbonyl(phosphine)tungsten", "formula": "C5H3O5PW", "spin": "singlet", "spins_tried": ["singlet", "triplet", "quintet"], "starts_relaxed": {"by the learned potential": 28, "by DFT, until clearly higher": 3}, "in_PBE0-D3(BJ)": {"bonds_to_the_centre": [{"ligand": "CO", "count": 4, "distances_Å": {"W–C": 2.038}, "bond_order": 0.86, "relaxed_force_constant_N_per_m": 251, "ligand's_intrinsic_charge_e": -0.08}, {"ligand": "CO", "count": 1, "distances_Å": {"W–C": 2.005}, "bond_order": 0.95, "relaxed_force_constant_N_per_m": 288, "ligand's_intrinsic_charge_e": -0.05}, {"ligand": "PH3", "count": 1, "distances_Å": {"W–P": 2.474}, "bond_order": 0.51, "relaxed_force_constant_N_per_m": 144, "ligand's_intrinsic_charge_e": 0.24}], "angles_degrees": {"C–W–C": [90, 179], "C–W–P": [89, 90, 180]}, "centre's_charge_e": {"intrinsic": 0.11, "Bader": 1.43}, "dipole_moment_D": 4.0, "highest_filled_level_eV": -6.71, "orbital_gap_eV": 4.93, "zero_point_energy_kJ_per_mol": 182.4, "entropy_at_298_K_J_per_mol_K": 508, "strongest_harmonic_infrared_bands_[cm⁻¹,km/mol]": [[608, 141], [1040, 191], [2063, 4540], [2071, 1017], [2181, 170]], "atoms_Å": "W 0.000 0.000 0.000; C -0.574 0.581 1.868; O -0.893 0.907 2.913; C 0.554 -0.587 -1.872; O 0.857 -0.918 -2.921; C 0.464 -1.850 0.720; O 0.720 -2.886 1.124; C 1.870 0.623 0.368; O 2.935 0.979 0.578; C -0.484 1.844 -0.721; O -0.756 2.877 -1.122; P -2.313 -0.760 -0.444; H -2.674 -1.230 -1.725; H -3.388 0.139 -0.272; H -2.854 -1.831 0.300"}}, {"species": "W(CO)4(PH3)", "name": "tetracarbonyl(phosphine)tungsten", "formula": "C4H3O4PW", "spin": "singlet", "spins_tried": ["singlet", "triplet", "quintet"], "starts_relaxed": {"by the learned potential": 42, "by DFT, until clearly higher": 9}, "in_PBE0-D3(BJ)": {"bonds_to_the_centre": [{"ligand": "CO", "count": 2, "distances_Å": {"W–C": 2.029}, "bond_order": 0.89, "relaxed_force_constant_N_per_m": 249, "ligand's_intrinsic_charge_e": -0.1}, {"ligand": "CO", "count": 1, "distances_Å": {"W–C": 1.919}, "bond_order": 1.34, "relaxed_force_constant_N_per_m": 397, "ligand's_intrinsic_charge_e": -0.09}, {"ligand": "CO", "count": 1, "distances_Å": {"W–C": 1.992}, "bond_order": 1.01, "relaxed_force_constant_N_per_m": 290, "ligand's_intrinsic_charge_e": -0.07}, {"ligand": "PH3", "count": 1, "distances_Å": {"W–P": 2.472}, "bond_order": 0.52, "relaxed_force_constant_N_per_m": 133, "ligand's_intrinsic_charge_e": 0.21}], "angles_degrees": {"C–W–C": [88, 89, 90, 176], "C–W–P": [90, 91, 93, 177]}, "centre's_charge_e": {"intrinsic": 0.14, "Bader": 1.34}, "dipole_moment_D": 5.41, "highest_filled_level_eV": -6.39, "orbital_gap_eV": 3.4, "zero_point_energy_kJ_per_mol": 160.4, "entropy_at_298_K_J_per_mol_K": 470, "strongest_harmonic_infrared_bands_[cm⁻¹,km/mol]": [[1030, 208], [2010, 1142], [2043, 2459], [2056, 903], [2147, 282]], "atoms_Å": "W 0.000 0.000 0.000; C 0.575 1.145 -1.573; O 0.961 1.803 -2.426; C -0.462 -1.116 1.631; O -0.659 -1.722 2.580; C 1.600 0.552 0.906; O 2.560 0.889 1.449; C 0.997 -1.546 -0.763; O 1.592 -2.428 -1.189; P -1.323 1.890 0.887; H -2.583 2.219 0.329; H -0.768 3.185 0.826; H -1.725 1.915 2.239"}}, {"species": "CO", "name": "carbon monoxide", "formula": "CO", "smiles": "[C-]#[O+]", "spin": "singlet"}], "run_times": ["search over shapes, conformers and spins, with the learned potential OrbMol-v2, 3 runs (2 to 15 atoms): 11 to 228 s each on 4 vCPUs (AMD EPYC, Intel Xeon).", "PBE0-D3(BJ) relaxations and vibrations, in the DFT code, 2 runs (13 to 15 atoms): 1,571 to 2,335 s each on 8 vCPUs (AMD EPYC).", "single points in four functionals, with PBE0's charges and bond orders, in the DFT code, 2 runs (13 to 15 atoms): 210 to 322 s each on 8 vCPUs (AMD EPYC).", "PBE0-D3(BJ) relaxations and vibrations, in the DFT code (2 atoms): 6 s on 4 vCPUs (AMD EPYC).", "single points in four functionals, with PBE0's charges and bond orders, in the DFT code (2 atoms): 9 s on 4 vCPUs (AMD EPYC).", "PBE0 single points without and with spin–orbit coupling, in the DFT code, 2 runs (13 to 15 atoms): 17 to 26 s each on 8 vCPUs (AMD EPYC).", "CCSD(T) in a triple-zeta basis, and MP2 in a quadruple-zeta one, in the DFT code (15 atoms): 34 s on one H200.", "CCSD(T) in a triple-zeta basis, and MP2 in a quadruple-zeta one, in the DFT code (13 atoms): 665 s on 16 vCPUs (AMD EPYC).", "PBE0 single points without and with spin–orbit coupling, in the DFT code (2 atoms): 3 s on 4 vCPUs (AMD EPYC).", "CCSD(T) in a triple-zeta basis, and MP2 in a quadruple-zeta one, in the DFT code (2 atoms): 3 s on 4 vCPUs (AMD EPYC).", "PBE0-D3(BJ) single points of the two unrelaxed fragments, in the DFT code (13 atoms): 47 s on 8 vCPUs (AMD EPYC)."]}